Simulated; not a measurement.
{"title": "Se in place of P, by its depth in H-covered GaP(001)-2×2", "sort": "surface segregation", "process": "epitaxy on GaP from the vapour, or its doping, pretreatment or contamination", "equation": "Se (deep) + P (shallow) → Se (shallow) + P (deep)", "surface": "H-covered GaP(001)-2×2: rows of P dimers. One atom of each dimer bears H.", "series": [{"series": "surface segregation, as the dopant changes (its sublattice: anion sites; crystal: GaP; face: (001)-2×2; cover: H)", "what_changes": "the dopant", "here": "Se"}, {"series": "surface segregation, as the crystal changes (dopant: Se; its sublattice: anion sites; face: (001)-2×2; cover: H)", "what_changes": "the crystal", "here": "GaP"}], "method": {"slab": "The slab has 15 atomic layers, and was built at the bulk's r²SCAN+rVV10 lattice constants. Its lowest two layers are held, as is the underside's ending of H on three dangling bonds in four. The top's reconstruction and cover were chosen, and weren't tested against others. The dopant was relaxed from the lattice's sites, and from those with four neighbours in the lattice also with one bond stretched. No other form, such as an interstitial, was searched for. For this record DFT relaxed all but the 28 held atoms of the slab's 136 (Ga₅₆P₆₃H₁₆Se), in a periodic cell of 10.87 by 10.87 Å at 90° (1.18 nm²) that is 32.5 Å high.", "dft": "Plane-wave PAW DFT in our DFT code, with a cutoff of 510 eV (around which the plane waves fade out), a 2×2 mesh of k-points shifted from Γ by 0.5 and 0.5 of a step, Gaussian smearing of 0.02 eV and a dipole correction. Structures were converged on r²SCAN+rVV10's own forces, to 0.03 eV/Å unless a doubt says otherwise, by our optimiser, in which a learned potential only chooses the next point. Each energy is then a single point with a search for lower electronic states, magnetic ones included. The values in HSE06-D3(BJ), rev-vdW-DF2 and RPBE are such single points on r²SCAN+rVV10's structures, and not those methods' own minima or saddles. RPBE has no dispersion term, so can put a state that dispersion binds, as it does a large adsorbed molecule, far too high. The values on a finer k-mesh are single points on the same structures.", "search": "Each slab was relaxed by DFT from the built lattice, with no search for rebuilt forms, so a lower form may exist.", "warnings": "The optimiser's points go through the program's interface for dynamics, which can warn of a trajectory's energy whenever the search jumps to an unrelated structure. A real change of electronic state at a given structure shows against its single point, and is then listed as a doubt."}, "known_errors": ["This sort of step missed our check against measurements. Against 6 measured segregation enthalpies on Si(001) and Ge(001), r²SCAN+rVV10 was off by 0.29 eV on average (53% of their mean size), and too low in 4. On the same structures the error was 0.30 eV (53%) in HSE06-D3(BJ), 0.26 eV (47%) in rev-vdW-DF2, 0.28 eV (51%) in RPBE. Of 9 differences over 0.3 eV between those cases, r²SCAN+rVV10 had the right sign in 8, and was off by 0.39 eV (72%) on average. The references are all one laboratory's, from growth that may not have reached equilibrium, and no compound was checked.", "On our structures, mostly of non-metals, VASP's single points repeated 133 of r²SCAN+rVV10's barriers to 0.008 eV on average (1% of their mean size), and 159 reaction energies to 0.012 eV (1%). A finer k-mesh moved such values by under 0.01 eV on average (under 1%), and by 0.17 eV at most.", "Segregation energies can depend more on the k-mesh than that average, where the dopant gives a carrier. A dopant can also give its carrier to the surface's own states, and its energy then needn't have levelled off by the deep reference's layer.", "Energies are electronic ones, extrapolated to no smearing, with no zero-point, thermal or entropy terms and no spin–orbit coupling. They hold for this slab and coverage, and the slab's size wasn't varied for this case."], "doubts": ["Some of these results are doubtful; see the notes after them."], "values": [{"quantity": "segregation energy to the top atomic layer (a covered site)", "definition": "The neutral slab's energy with the Se atom there, less that with it in the ninth atomic layer, so it's negative where the shallower site is favoured. There is one Se atom to 118 Å² of the face, so neither state is the dilute bulk's. Where a layer has several such sites, the lowest counts. In a covered site the Se atom starts bonded to that site's H.", "eV": {"r²SCAN+rVV10": -0.56, "HSE06-D3(BJ)": -0.59, "rev-vdW-DF2": -0.4, "RPBE": -0.53, "r²SCAN+rVV10 on a finer k-mesh": -0.5}, "agreement": "The slab's 3 methods with dispersion agree on the sign, and span 0.19 eV, or 34% of r²SCAN+rVV10's value. RPBE, without dispersion, has the same sign as r²SCAN+rVV10."}, {"quantity": "segregation energy to the top atomic layer (a threefold site next to one anion)", "definition": "As for the value before, at this site.", "eV": {"r²SCAN+rVV10": -1.19, "HSE06-D3(BJ)": -1.18, "rev-vdW-DF2": -1.02, "RPBE": -1.11, "r²SCAN+rVV10 on a finer k-mesh": -1.13}, "agreement": "The slab's 3 methods with dispersion agree on the sign, and span 0.17 eV, or 14% of r²SCAN+rVV10's value. RPBE, without dispersion, has the same sign as r²SCAN+rVV10."}, {"quantity": "segregation energy to the third atomic layer", "definition": "As for the value before, at this site.", "eV": {"r²SCAN+rVV10": -0.21, "HSE06-D3(BJ)": -0.2, "rev-vdW-DF2": -0.23, "RPBE": -0.31, "r²SCAN+rVV10 on a finer k-mesh": -0.16}, "agreement": "The slab's 3 methods with dispersion agree on the sign, and span 0.03 eV, or 14% of r²SCAN+rVV10's value. RPBE, without dispersion, has the same sign as r²SCAN+rVV10."}, {"quantity": "segregation energy to the fifth atomic layer", "definition": "As for the value before, at this site.", "eV": {"r²SCAN+rVV10": -0.05, "HSE06-D3(BJ)": -0.03, "rev-vdW-DF2": -0.08, "RPBE": -0.08, "r²SCAN+rVV10 on a finer k-mesh": -0.05}, "agreement": "The slab's 3 methods with dispersion agree on the sign, and span 0.05 eV. RPBE, without dispersion, has the same sign as r²SCAN+rVV10."}, {"quantity": "segregation energy to the seventh atomic layer", "definition": "As for the value before, at this site.", "eV": {"r²SCAN+rVV10": -0.06, "HSE06-D3(BJ)": -0.04, "rev-vdW-DF2": -0.09, "RPBE": -0.1, "r²SCAN+rVV10 on a finer k-mesh": -0.04}, "agreement": "The slab's 3 methods with dispersion agree on the sign, and span 0.05 eV. RPBE, without dispersion, has the same sign as r²SCAN+rVV10."}], "notes": ["HSE06-D3(BJ)'s values are less sure, since the program warned of the state “Se in the fifth atomic layer”, the state “Se in the seventh atomic layer” and the state “Se in the ninth atomic layer” (gap may close).", "In HSE06-D3(BJ) the atoms' moments differ much from r²SCAN+rVV10's in the state “Se in the seventh atomic layer”."], "states": {"about": "All of these are r²SCAN+rVV10's, unless a key names another method. An atom's number is its place in the cell, and a bonded neighbour is any atom within about 1.3 times the sum of the covalent radii, which at a saddle can be a mere contact. Bader's charges are left out where their basins were doubtful, and on a slab with covalent bonds between like atoms, where their signs can mislead. Löwdin's are on another scale, and are too positive by the electrons that their orbitals miss, as their mean shows. Atoms' moments are Hirshfeld's. A slab's gap and edges are those of the whole thin slab at its k-points, surface states and underside included, so they aren't the material's own. Those points omit Γ, so they can overstate even the slab's gap, and serve only to compare states. The dipole is the whole cell's, and is positive where its positive end is on top.", "each": [{"state": "Se in the top atomic layer (a covered site)", "formula": "Ga₅₆P₆₃H₁₆Se", "forms_relaxed_by_dft": 1, "bonded_neighbours_Å": {"Se4": "H135 1.47, Ga12 2.53, Ga14 2.53"}, "loewdin_charges_e": {"Se4": 0.02, "mean of all atoms": 0.03}, "moments_muB": {"cell": 1.0, "P5": 0.75}, "gap_eV": {"r²SCAN+rVV10": 0.99, "HSE06-D3(BJ)": 1.53}, "band_edges_from_the_vacuum_eV": {"r²SCAN+rVV10": {"highest_filled": -5.3, "lowest_empty": -4.32}, "HSE06-D3(BJ)": {"highest_filled": -5.58, "lowest_empty": -4.05}}, "dipole_e_Å": -0.35, "positions_Å": "Se4 6.69 4.26 26.04; Ga12 5.30 2.75 24.56; Ga14 8.21 5.66 24.56; H135 7.72 3.24 26.32"}, {"state": "Se in the top atomic layer (a threefold site next to one anion)", "formula": "Ga₅₆P₆₃H₁₆Se", "forms_relaxed_by_dft": 1, "bonded_neighbours_Å": {"Se5": "Ga16 2.41, Ga13 2.41"}, "loewdin_charges_e": {"Se5": -0.14, "mean of all atoms": 0.03}, "moments_muB": {"cell": 1.0, "P4": 0.47, "Se5": 0.32}, "gap_eV": {"r²SCAN+rVV10": 1.01, "HSE06-D3(BJ)": 1.49}, "band_edges_from_the_vacuum_eV": {"r²SCAN+rVV10": {"highest_filled": -5.16, "lowest_empty": -4.15}, "HSE06-D3(BJ)": {"highest_filled": -5.44, "lowest_empty": -3.96}}, "dipole_e_Å": -0.27, "positions_Å": "Se5 4.32 6.63 26.10; Ga13 2.90 5.42 24.58; Ga16 5.53 8.06 24.58"}, {"state": "Se in the third atomic layer", "formula": "Ga₅₆P₆₃H₁₆Se", "forms_relaxed_by_dft": 4, "bonded_neighbours_Å": {"Se19": "Ga30 2.44, Ga27 2.44, Ga13 2.47, Ga12 3.00"}, "loewdin_charges_e": {"Se19": -0.06, "mean of all atoms": 0.03}, "moments_muB": {"cell": 1.0, "Ga12": 0.35, "P18": 0.11}, "gap_eV": {"r²SCAN+rVV10": 0.64, "HSE06-D3(BJ)": 0.89}, "band_edges_from_the_vacuum_eV": {"r²SCAN+rVV10": {"highest_filled": -4.09, "lowest_empty": -3.44}, "HSE06-D3(BJ)": {"highest_filled": -4.12, "lowest_empty": -3.22}}, "dipole_e_Å": -0.34, "positions_Å": "Ga12 5.61 2.51 25.31; Ga13 2.96 5.44 24.67; Se19 4.24 4.01 23.11; Ga27 2.72 2.73 21.69; Ga30 5.51 5.52 21.68"}, {"state": "Se in the fifth atomic layer", "formula": "Ga₅₆P₆₃H₁₆Se", "forms_relaxed_by_dft": 4, "bonded_neighbours_Å": {"Se37": "Ga30 2.49, Ga48 2.52, Ga45 2.52, Ga31 2.59"}, "loewdin_charges_e": {"Se37": 0.0, "mean of all atoms": 0.03}, "moments_muB": {"cell": 0.9}, "gap_eV": {"r²SCAN+rVV10": 0.04, "HSE06-D3(BJ)": 0.11}, "band_edges_from_the_vacuum_eV": {"HSE06-D3(BJ)": {"highest_filled": -3.07, "lowest_empty": -2.96}}, "dipole_e_Å": -0.25, "positions_Å": "Ga30 5.55 5.40 21.81; Ga31 2.63 8.32 22.17; Se37 4.04 6.91 20.53; Ga45 2.63 5.41 19.07; Ga48 5.54 8.32 19.07"}, {"state": "Se in the seventh atomic layer", "formula": "Ga₅₆P₆₃H₁₆Se", "forms_relaxed_by_dft": 4, "bonded_neighbours_Å": {"Se51": "Ga59 2.53, Ga62 2.53, Ga45 2.55, Ga44 2.55"}, "loewdin_charges_e": {"Se51": -0.01, "mean of all atoms": 0.03}, "gap_eV": {"r²SCAN+rVV10": 0.0, "HSE06-D3(BJ)": 0.11}, "band_edges_from_the_vacuum_eV": {"HSE06-D3(BJ)": {"highest_filled": -3.13, "lowest_empty": -3.01}}, "dipole_e_Å": -0.28, "positions_Å": "Ga44 5.62 2.61 19.27; Ga45 2.62 5.62 19.27; Se51 4.12 4.12 17.86; Ga59 2.67 2.67 16.39; Ga62 5.57 5.57 16.38"}, {"state": "Se in the ninth atomic layer", "formula": "Ga₅₆P₆₃H₁₆Se", "forms_relaxed_by_dft": 4, "bonded_neighbours_Å": {"Se69": "Ga63 2.51, Ga80 2.52, Ga77 2.52, Ga62 2.54"}, "loewdin_charges_e": {"Se69": 0.0, "mean of all atoms": 0.03}, "moments_muB": {"cell": 0.92}, "gap_eV": {"r²SCAN+rVV10": 0.04, "HSE06-D3(BJ)": 0.14}, "band_edges_from_the_vacuum_eV": {"HSE06-D3(BJ)": {"highest_filled": -3.1, "lowest_empty": -2.96}}, "dipole_e_Å": -0.3, "positions_Å": "Ga62 5.59 5.37 16.60; Ga63 2.67 8.28 16.51; Se69 4.14 6.82 15.09; Ga77 2.66 5.38 13.64; Ga80 5.59 8.28 13.64"}]}, "notes_on_the_results": {"doubts": ["As DFT relaxed the state “Se in the top atomic layer (a covered site)”, Se4–P5 parted.", "As DFT relaxed the state “Se in the top atomic layer (a threefold site next to one anion)”, P4–Se5 parted.", "The slab is bonded otherwise in the state “Se in the top atomic layer (a covered site)” than in “Se in the ninth atomic layer” (Se4–P5 parted), so the energy between them includes that rebuilding.", "The slab is bonded otherwise in the state “Se in the top atomic layer (a threefold site next to one anion)” than in “Se in the ninth atomic layer” (P4–Se5 parted), so the energy between them includes that rebuilding."]}, "run_times": ["r²SCAN+rVV10 relaxation in our DFT code, with the learned potential PET-MAD choosing the steps, 18 runs (136 atoms): 478 to 2,307 s each on 16 vCPUs (AMD EPYC, Intel Xeon).", "r²SCAN+rVV10 single point in our DFT code, with a search for lower electronic states, 18 runs (136 atoms): 246 to 924 s each on 16 vCPUs (AMD EPYC, AMD EPYC 9755, Intel Xeon).", "rev-vdW-DF2 single point in our DFT code, with a search for lower electronic states, 6 runs (136 atoms): 195 to 988 s each on 16 vCPUs (AMD EPYC, Intel Xeon).", "RPBE single point in our DFT code, with a search for lower electronic states, 6 runs (136 atoms): 179 to 492 s each on 16 vCPUs (AMD EPYC, Intel Xeon).", "HSE06-D3(BJ) single point in our DFT code, with a search for lower electronic states, 6 runs (136 atoms): 31 to 40 s each on one H100.", "r²SCAN+rVV10 single point in our DFT code, with a search for lower electronic states, 6 runs (136 atoms): 351 to 580 s each on 60 vCPUs (AMD EPYC)."]}